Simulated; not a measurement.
{"formula": "In", "space_group": "Cmcm", "property": "electric field gradients and quadrupole couplings", "method": {"name": "r²SCAN", "program": "dft", "known_error": "In our tests on 74 crystals, 83 quadrupole couplings of various elements lay typically 10% from the measured ones, and within 25% four times in five, though small ones can be far off."}, "notes": ["The gradients are for atoms at rest. Vzz is the tensor's principal value of largest size. A coupling is the size of eQVzz/h, for the isotope's tabulated quadrupole moment Q (Stone, IAEA, INDC(NDS)-0833, 2021).", "Spin–orbit coupling is left out, which can move the gradients at and beside In. In our tests it moved some heavy elements' by next to nothing, and Bi's in Bi₂Se₃ by over half."], "caution": "The crystal's structure or ground state is in some doubt; see the notes after the results.", "structure": {"cell": {"a": 3.966, "b": 4.94, "c": 5.442}, "sites": [["In", "4c", 0, 0.1744, 0.25]], "relaxed_in": "r²SCAN", "starting_structure": "a calculated one from the Alexandria database"}, "values": {"sites": {"In": {"Vzz_1e21_V_per_m2": -5.58, "asymmetry": 0.13, "Vzz_axis": "along b", "isotope": "115In", "quadrupole_coupling_size_MHz": 104, "highest_NQR_line_MHz": 17.3}}}, "measured": ["Measured on In (I4/mmm): quadrupole coupling 45.24 MHz (for In, for ¹¹⁵In, at 4.2 K, by nuclear quadrupole resonance, on a polycrystal)."], "ground_state": {"method": "r²SCAN", "program": "dft", "energy_above_hull_meV_per_atom": 9, "magnetic_order": "none"}, "notes_on_the_results": {"notes": ["By Löwdin's projections, In's p orbital along the axis of Vzz holds 0.63 electrons, and the two across it 0.54 each on average. These counts move charge from anions to cations, so they compare only between sites with like neighbours, and to about 0.03 electron. In our tests an imbalance of under 0.2 electron followed the gradient poorly.", "The remaining notes are on the crystal's structure and ground state.", "Another structure of this formula, a measured one (COD 2100456) in space group I4/mmm, lies 8 meV per atom below the crystal."]}, "run_times": {"this_property": ["r²SCAN single point with electric field gradients (2 atoms, 18,816 k-points): 12 s on 16 vCPUs (AMD EPYC).", "r²SCAN single point with electric field gradients (2 atoms, 7,744 k-points): 21 s on 4 vCPUs (AMD EPYC).", "r²SCAN single point (2 atoms, 3,888 k-points): 18 s on 4 vCPUs (AMD EPYC).", "Together these used 5.8 vCPU-minutes."]}}